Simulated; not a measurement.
{"formula": "ZnNiAlO4", "space_group": "C2/c", "property": "magnetic ordering temperature, exchange couplings and magnons", "method": {"name": "r²SCAN+U (U = 2.4 eV on Ni) fit to collinear orders' energies, with a classical Monte Carlo", "program": "The DFT code and UppASD 6.0.2", "known_error": "On oxides and fluorides with a U it was mostly too low, and came within a quarter of the measured ordering temperature for 7 of 9 in our first test but only 1 of 11 in a second, where it gave 0.1 to 2 times the measured one, and it was far too high for a ferromagnetic iodide."}, "notes": ["These values belong to the calculated collinear order, which may well not be the real one, and another order would have others.", "The couplings are from the energies of collinear orders, with the relaxed crystal held. 18 runs were made, in cells of up to 56 atoms. The k-meshes have 36 to 72 points.", "The magnons are from linear spin-wave theory without anisotropy.", "The Curie–Weiss temperature is much rougher than an ordering temperature, and can have the wrong sign where couplings compete.", "A coupling's neighbours are the number of such pairs that an atom of its first site has, on average.", "With the same couplings, quantum spins S would have mean-field and Curie–Weiss temperatures (S + 1)/S times as large as these classical ones.", "With a U the couplings and magnons may still be too strong. Classical spins order too low, which can hide that in the temperature.", "The remaining notes are on the crystal's structure and ground state.", "In our tests on oxides, the gap in r²SCAN with a U missed measured ones by 0.5 eV on average, and was about as often too wide as too narrow.", "r²SCAN+U can choose the wrong magnetic order, or give one to a crystal that really has none.", "With a U, an order of the d orbitals can distort a crystal far more than it really does."], "caution": "The crystal's structure or ground state is in some doubt; see the notes after the results.", "structure": {"cell": {"a": 8.001, "b": 8.002, "c": 5.756, "beta": 133.04}, "sites": [["Zn", "4e", 0, 0.3816, 0.25], ["Ni", "4c", 0.25, 0.25, 0], ["Al", "4a", 0, 0, 0], ["O", "8f", 0.0113, 0.2339, 0.9935], ["O", "8f", 0.2181, 0.0119, 0.9595]], "relaxed_in": "r²SCAN+U (U = 2.4 eV on Ni)", "starting_structure": "a guess, made by putting other elements into a structure that a learned potential had relaxed, and scaling its cell"}, "values": {"neel_temperature_K": 46, "mean_field_temperature_K": 57, "curie_weiss_temperature_K": 44, "model_keeps_the_order": true, "magnon_bandwidth_meV": 52, "fastest_magnon_speed_km_per_s": 6.2, "slowest_magnon_speed_km_per_s": 4.1, "mean_spins_with_what_they_induce_μB": {"Ni": 1.0}, "chief_couplings": [{"pair": "Ni–Ni", "distance_Å": 2.93, "neighbours": 2, "spins": "opposed", "J_meV": -0.56}, {"pair": "Ni–Ni", "distance_Å": 5.66, "neighbours": 2, "spins": "parallel", "J_meV": 0.4}, {"pair": "Ni–Ni", "distance_Å": 5.66, "neighbours": 2, "spins": "parallel", "J_meV": 0.04}, {"pair": "Ni–Ni", "distance_Å": 5.76, "neighbours": 2, "spins": "parallel", "J_meV": 1.77}, {"pair": "Ni–Ni", "distance_Å": 5.81, "neighbours": 2, "spins": "parallel", "J_meV": 2.42}, {"pair": "Ni–Ni", "distance_Å": 5.81, "neighbours": 2, "spins": "parallel", "J_meV": 0.77}, {"pair": "Ni–Ni", "distance_Å": 5.85, "neighbours": 2, "spins": "parallel", "J_meV": 1.12}, {"pair": "Ni–Ni", "distance_Å": 6.59, "neighbours": 2, "spins": "opposed", "J_meV": -0.28}]}, "ground_state": {"method": "r²SCAN+U", "program": "dft", "energy_above_hull_meV_per_atom": 0, "magnetic_order": "antiferromagnetic", "kind_of_order_is_decided_in_this_method": false}, "notes_on_the_results": {"notes": ["They are fitted to E = −Σ J e·e over pairs of unit vectors, so a positive J favours parallel spins. There are 10 couplings, out to 6.6 Å, which take in those of longer bonds. Of the couplings, 2 are too small to tell from none, and taken as none. The fit misses the energies by 0.04 meV per spin, where those energies span 13 meV per spin.", "All of one atom's couplings add up to: Ni +14.7 meV. In such a sum each counts as positive where it favours this order. In the model, parallel spins lie 1.7 meV per spin above this order, with the structure held.", "In the model this order is stable against every small turn, so no spiral, canting or other order lies lower.", "The remaining notes are on the crystal's structure and ground state.", "The crystal's relaxation began in space group Imma with 14 atoms in the primitive cell, and didn't keep that symmetry.", "Against the structure on which the magnetic orders were first compared, the lowest one's relaxation strains the crystal by up to 3.0% and shifts atoms by up to 0.07 Å."]}, "run_times": {"this_property": ["r²SCAN+U single point, 18 runs (spin-polarised): from 19 s (28 atoms, 72 k-points) to 62 s (56 atoms, 36 k-points) on 16 vCPUs (AMD EPYC), summing to 13 min.", "UppASD, classical Heisenberg Monte Carlo temperature scan with the model's ground state and spin waves (4 spins and 32 couplings per cell, supercells of some thousands of spins): 17 s on 16 vCPUs (AMD EPYC).", "Together these used 3.5 vCPU-hours."]}}